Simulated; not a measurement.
{"formula": "Hf3Zr3MnTe2", "space_group": "P-62m", "property": "relaxed structure and formation energy", "method": {"name": "r²SCAN", "program": "dft", "known_error": "On magnetic metals in our tests, it missed measured formation enthalpies by 0.08 eV per atom and volumes by 2% on average. Its competing phases and elements may have used any of our builds. Put on one zero, their energies agreed within 0.13 meV per atom in nine of ten, but about one magnetic run in fifty ended in another state."}, "notes": ["A learned potential took the relaxation's first steps, and DFT finished it. No distortion of lower symmetry was looked for, except any that an order of spins or orbitals brings, so the crystal may be unstable against one.", "The values with spin–orbit coupling rest on a further run, with no atom moved and the spins started along c. All the others leave it out.", "The hull is built from a list of measured and predicted phases of these elements, in the same method. Most of those were relaxed by a learned potential and then loosely by DFT, which in a few left the potential's cell as it was.", "In our tests the cohesive energies of 22 transition metals missed by 0.4 eV per atom on average, and a compound carries its elements' errors in proportion.", "The states at the Fermi level are averaged over about 0.1 eV.", "Our list of phases has no other structure of this formula, so none was compared.", "r²SCAN can give a metal moments that are too large, or that the real one lacks, and can choose the wrong order."], "values": {"formation_energy_eV_per_atom": -0.512, "energy_above_hull_meV_per_atom": 5, "cohesive_energy_eV_per_atom": 5.39, "band_gap_eV": 0.0, "states_at_fermi_level_per_eV_per_atom": 0.52, "unenhanced_sommerfeld_coefficient_mJ_per_K2_per_mol_of_atoms": 1.22, "density_g_per_cm3": 9.75, "volume_Å3_per_atom": 21.17, "magnetic_order": "ferromagnetic", "kind_of_order_is_decided_in_this_method": true, "net_moment_μB_per_formula_unit": 2.5, "formation_energy_with_spin_orbit_eV_per_atom": -0.509, "band_gap_with_spin_orbit_eV": 0.0, "states_at_fermi_level_with_spin_orbit_per_eV_per_atom": 0.54, "dimensions_of_bonding": 3, "is_polar": false, "nearest_neighbours_Å": {"Hf–Mn": 2.61, "Zr–Te": 2.98}, "neighbours": {"Hf": "2 Mn at 2.61 Å (91° apart), 2 Te at 3.00 Å, 4 Hf (2 at 3.17 and 2 at 3.72 Å) and 6 Zr at 3.30 Å", "Zr": "4 Te at 2.98 Å, 1 Mn at 3.13 Å, 6 Hf at 3.30 Å and 2 Zr at 3.72 Å", "Mn": "6 Hf at 2.61 Å and 3 Zr at 3.13 Å", "Te": "6 Zr at 2.98 Å and 3 Hf at 3.00 Å"}, "shortest_distances_of_other_pairs_Å": {"Mn–Mn": 3.72}, "lowest_mixture_of_other_formulas": [{"formula": "Zr5Te4", "space_group": "I4/m", "share_of_atoms": 0.429, "formation_energy_eV_per_atom": -0.961, "structure_is_from": "the Materials Project"}, {"formula": "Hf", "share_of_atoms": 0.286}, {"formula": "HfMn2", "space_group": "P6_3/mmc", "share_of_atoms": 0.143, "formation_energy_eV_per_atom": -0.192, "structure_is_from": "the Materials Project"}, {"formula": "Zr6MnTe2", "space_group": "P-62m", "share_of_atoms": 0.143, "formation_energy_eV_per_atom": -0.546, "structure_is_from": "the Materials Project"}], "energy_above_that_mixture_meV_per_atom": 5}, "structure": {"cell": {"a": 7.686, "c": 3.724}, "sites": [["Hf", "3f", 0.2379, 0, 0], ["Zr", "3g", 0.5925, 0, 0.5], ["Mn", "1b", 0, 0, 0.5], ["Te", "2c", "1/3", "2/3", 0]], "relaxed_in": "r²SCAN", "before_relaxation": {"source": "a calculated one from the Open Quantum Materials Database", "space_group": "P-62m", "cell": {"a": 7.773, "c": 3.622}, "sites": [["Hf", "3f", 0.237, 0, 0], ["Zr", "3g", 0.5966, 0, 0.5], ["Mn", "1b", 0, 0, 0.5], ["Te", "2c", "1/3", "2/3", 0]]}}, "notes_on_the_results": {"notes": ["Through its 4 Te, Zr shares edges with 6 Zr, and corners with 8 Zr (Zr–Te–Zr 134°). That count leaves out Hf and Mn.", "The formation energy is relative to hcp Hf, ω-Zr (lower in r²SCAN than its usual form), antiferromagnetic δ-Mn (lower in r²SCAN than its usual form) and trigonal Te.", "The relaxed crystal is itself among the listed phases, one from OQMD."]}, "run_times": {"relaxation_and_ground_state": ["The learned potential PET-OMat, first guess at the structure, which DFT may not use (9 atoms): 9 s on 4 vCPUs (AMD EPYC).", "r²SCAN single point, 12 runs (9 atoms): from 18 s (275 k-points, light settings) to 75 s (637 k-points, spin-polarised) on 4 vCPUs (AMD EPYC), summing to 8.5 min.", "r²SCAN single point, 11 runs (spin-polarised): from 17 s (18 atoms, 5×5×5 k-mesh, light settings) to 3.7 min (36 atoms, 132 k-points, light settings) on 16 vCPUs, summing to 15 min.", "r²SCAN relaxation, 4 runs (spin-polarised): from 24 s (9 atoms, 275 k-points, 6 steps) to 55 s (18 atoms, 112 k-points, 5 steps) on 16 vCPUs (AMD EPYC), summing to 2.3 min.", "r²SCAN single point with band energies (9 atoms, 624 k-points, bands at 132 k-points, spin-polarised): 38 s on 16 vCPUs (AMD EPYC).", "r²SCAN single point with density of states (9 atoms, 128 k-points, 1,024-point k-mesh for the density of states, spin-polarised): 20 s on 16 vCPUs (AMD EPYC).", "r²SCAN+SOC single point with density of states (9 atoms, 128 k-points, 1,024-point k-mesh for the density of states): 48 s on 16 vCPUs (AMD EPYC).", "Together these used 5.6 vCPU-hours."]}}